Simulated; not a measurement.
{"formula": "Dy3SnC", "space_group": "Pm-3m", "property": "Bader charges", "method": {"name": "r²SCAN, with Bader's analysis of the density", "program": "our DFT code", "known_error": "In our tests on ten compounds of lanthanides with 4f in the core, our DFT code's charge on the lanthanide was 0.03 to 0.08 e higher than VASP's, and no other element's differed by more."}, "notes": ["A Bader charge is not an oxidation state: in a salt it's usually smaller, and in an alloy it also counts how the atoms share the space.", "Our own script averages the atoms' charges, and gives any maximum of the density on a bond between two like atoms of a non-metal or metalloid to those atoms.", "Electrons between the atoms, as in an electride, count as an atom's unless the density has a maximum there.", "The values leave out spin–orbit coupling.", "The remaining notes are on the crystal's structure and ground state.", "Dy is calculated as trivalent, with its 4f electrons held in the core, so their moment and levels are left out. Its PAW file is pslibrary's, regenerated with an added f projector that was set by agreement with VASP.", "The ground state's values with spin–orbit coupling are our DFT code's without it, plus the changes that VASP finds in r²SCAN, since our DFT code can't add it with our PAW files that hold 4f electrons in the core."], "structure": {"cell": {"a": 4.87}, "sites": [["Dy", "3c", 0, 0.5, 0.5], ["Sn", "1a", 0, 0, 0], ["C", "1b", 0.5, 0.5, 0.5]], "relaxed_in": "r²SCAN", "starting_structure": "a calculated one from the Materials Project"}, "values": {"mean_charges_e": {"Dy": 1.45, "Sn": -2.12, "C": -2.22}, "mean_basin_volumes_Å3": {"Dy": 18.3, "Sn": 43.2, "C": 17.4}}, "ground_state": {"method": "r²SCAN", "program": "our DFT code", "energy_above_hull_meV_per_atom": 0, "magnetic_order_without_4f_moments": "none"}, "run_times": {"this_property": ["Our DFT code, r²SCAN single point with Bader charges (5 atoms, 686 k-points): 9 s on 4 vCPUs (AMD EPYC)."]}}